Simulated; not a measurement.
{"formula": "BaIr2In3", "space_group": "Cmcm", "property": "plasma frequency and Fermi velocity", "method": {"name": "r²SCAN", "program": "The DFT code and BoltzTraP2 26.3.1", "known_error": "In our tests on 28 metals, its plasma frequencies missed the measured ones by 13% in the median and were mostly too high, most of all in the magnets Fe and FeSn, at 1.7 and 2.6 times the measured."}, "notes": ["BoltzTraP2 interpolated the bands from 870 irreducible k-points. The sums over the Fermi surface are at 300 K, without spin–orbit coupling. The plasma frequency is Drude's, unscreened. All electrons are taken to have one mean free path λ, which isn't calculated. Correlations that make electrons heavier are left out."], "values": {"plasma_frequency_eV": 2.98, "rms_fermi_velocity_1e5_m_per_s": 4.23, "resistivity_times_mean_free_path_1e-16_ohm_m2": 25.4, "lowest_plasma_frequency_eV": 2.81, "highest_plasma_frequency_eV": 3.17, "resistivity_times_mean_free_path_along_best_axis_1e-16_ohm_m2": 22.0, "resistivity_times_mean_free_path_along_worst_axis_1e-16_ohm_m2": 27.7}, "structure": {"cell": {"a": 11.135, "b": 8.557, "c": 5.936}, "sites": [["Ba", "4c", 0, 0.1483, 0.25], ["Ir", "8e", 0.2992, 0, 0], ["In", "4c", 0, 0.5501, 0.25], ["In", "8g", 0.196, 0.7778, 0.25]], "relaxed_in": "r²SCAN", "starting_structure": "a calculated one from the Alexandria database"}, "ground_state": {"method": "r²SCAN", "program": "dft", "energy_above_hull_meV_per_atom": 5, "magnetic_order": "none"}, "notes_on_the_results": {"notes": ["The plasma frequency is 3.17 eV along b, 2.94 along c and 2.81 along a, with a root mean square of 2.98. On their own k-mesh, these sums have 0.45 states per eV and atom at the Fermi level.", "The resistivity times λ is 22.0 × 10⁻¹⁶ Ω m² along b, 27.5 along a and 27.7 along c, with a harmonic mean of 25.4."]}, "run_times": {"this_property": ["r²SCAN single point with band energies, 7 runs (12 atoms, 180 k-points): from 12 s (bands at 58 k-points) to 37 s (bands at 870 k-points) on 16 vCPUs (AMD EPYC), summing to 2.8 min.", "BoltzTraP2, band interpolation and Boltzmann transport, 4 runs (12 atoms, 6 bands): from 4 s (58 irreducible k-points) to 7 s (870 irreducible k-points) on 4 vCPUs (AMD EPYC), summing to 21 s.", "Together these used 47 vCPU-minutes."]}}